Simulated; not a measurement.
{"formula": "C16H20Cu2MgN2O22", "space_group": "P-1", "property": "effective masses", "method": {"name": "r²SCAN+rVV10 without spin–orbit coupling or phonons, as the bare bands' conductivity masses, averaged over each edge's carriers at 300 K", "program": "The DFT code and BoltzTraP2 26.3.1"}, "notes": ["A carrier's mass is the harmonic mean over directions.", "The distance to the next band is the least at one k-point, among the states within 0.1 eV of the edge.", "The moments are held in their order, which a real crystal may have lost at 300 K. Another order, even of nearly the same energy, can halve or double a heavy mass.", "Values are capped at 50 mₑ. A heavier mass is only rough, and the interpolation's noise can make it far too light.", "Coordinates of k are in the reciprocal axes of the conventional cell.", "The remaining notes are on the crystal's structure and ground state.", "r²SCAN binds monovalent Cu in oxides too weakly against divalent Cu and the metal, by about 0.1 eV for each Cu atom in our test against measurement. So it makes Cu₂O unstable against CuO and Cu, though the real one is stable.", "Without a U, the gap in r²SCAN+rVV10 of a compound with moments on an open d shell can be several times too narrow.", "r²SCAN+rVV10 can choose the wrong magnetic order, or give one to a crystal that really has none."], "caution": "Some of these results are doubtful; see the notes after them.", "structure": {"cell": {"a": 4.988, "b": 9.679, "c": 12.526, "alpha": 75.08, "beta": 76.29, "gamma": 82.07}, "sites": [["N", "2i", 0.2947, 0.5621, 0.3037], ["H", "2i", 0.0021, 0.4719, 0.1902], ["H", "2i", 0.0736, 0.3575, 0.0241], ["H", "2i", 0.1605, 0.0182, 0.1892], ["H", "2i", 0.2252, 0.2347, 0.8815], ["H", "2i", 0.2223, 0.1495, 0.7904], ["H", "2i", 0.2641, 0.3737, 0.5046], ["H", "2i", 0.2536, 0.4683, 0.9296], ["H", "2i", 0.3248, 0.7644, 0.9532], ["H", "2i", 0.3686, 0.7869, 0.0665], ["H", "2i", 0.3513, 0.0992, 0.0803], ["Cu", "2i", 0.454, 0.0124, 0.3844], ["Mg", "1a", 0, 0, 0], ["C", "2i", -0.0065, 0.4039, 0.274], ["C", "2i", 0.0038, 0.8524, 0.3908], ["C", "2i", 0.0184, 0.7661, 0.5076], ["C", "2i", 0.1415, 0.3504, 0.4516], ["C", "2i", 0.14, 0.436, 0.3444], ["C", "2i", 0.1621, 0.7137, 0.6898], ["C", "2i", 0.1781, 0.7982, 0.5773], ["C", "2i", 0.3034, 0.7431, 0.7736], ["O", "2i", 0.1622, 0.0695, 0.1109], ["O", "2i", 0.1842, 0.9405, 0.3337], ["O", "2i", 0.1948, 0.1636, 0.6486], ["O", "2i", 0.2373, 0.1381, 0.8687], ["O", "2i", 0.2178, 0.3676, 0.9559], ["O", "2i", 0.2749, 0.6591, 0.87], ["O", "2i", 0.2618, 0.6434, 0.2135], ["O", "2i", 0.3248, 0.8386, 0.9947], ["O", "2i", 0.3329, 0.9067, 0.5387], ["O", "2i", 0.4472, 0.8497, 0.7512], ["O", "2i", 0.4478, 0.5827, 0.3608]], "relaxed_in": "r²SCAN+rVV10", "starting_structure": "a measured one from the Crystallography Open Database"}, "values": {"electron_mass_mₑ": "over 50", "electron_masses_by_direction_mₑ": {"at 7° from a": "over 50", "at 8° from [01−1]": "over 50", "at 6° from [1−1−1]": "over 50"}, "electron_density_of_states_mass_mₑ": 23, "effective_density_of_conduction_states_at_300_K_per_cm3": 2.8e+21, "conduction_bottom_at": "zone-boundary point k = (0.5, 0.5, 0)", "distance_to_the_next_conduction_band_of_its_spin_eV": 0.6, "hole_mass_mₑ": 17, "hole_masses_by_direction_mₑ": {"along a": 6.2, "at 9° from b": "over 50", "normal to the ab plane": "over 50"}, "hole_density_of_states_mass_mₑ": 9.1, "effective_density_of_valence_states_at_300_K_per_cm3": 6.9e+20, "valence_top_at": "zone-boundary point k = (0, 0, 0.5)", "distance_to_the_next_valence_band_of_its_spin_eV": 0.04}, "ground_state": {"method": "r²SCAN+rVV10", "program": "dft", "energy_above_hull_meV_per_atom": 209, "magnetic_order": "antiferromagnetic"}, "notes_on_the_results": {"notes": ["Electrons, whose edge lies at the zone-boundary point k = (0.5, 0.5, 0): 440 mₑ at 7° from a, 3500 at 8° from [01−1] and 15000 at 6° from [1−1−1], with a harmonic mean of 1100. Their density-of-states mass, with all bands and valleys, is 23.1 mₑ. At the edge's own wavevector, the next band of its spin lies 0.60 eV higher. Among the states within 0.1 eV of the edge, that vertical distance is no smaller.", "Holes, whose edge lies at the zone-boundary point k = (0, 0, 0.5): 6.21 mₑ along a, 59 at 9° from b and 1600 normal to the ab plane, with a harmonic mean of 16.8. Their density-of-states mass, with all bands and valleys, is 9.09 mₑ. At the edge's own wavevector, the next band of its spin lies 0.11 eV lower. Among the states within 0.1 eV of the edge, that vertical distance falls to about 0.04 eV.", "HSE06 puts the conduction bottom at zone-boundary point k = (0.5, 0, 0.5), so the electrons' masses may differ from these.", "HSE06 puts the valence top near k = (0.4, 0.25, −0.1), so the holes' masses may differ from these.", "The gap of these bands, 1.92 eV, is well under HSE06's, 3.60, but HSE06 can overstate the gaps of such compounds, so either may be the nearer.", "The remaining notes are on the crystal's structure and ground state.", "Its volume ends 6% smaller than in the measured structure from which it began. The calculation leaves out thermal and zero-point expansion."], "on_the_method": {"known_error": "We have no test on magnets or on bands as narrow as its electrons' and holes', whose masses depend strongly on the functional, and whose real carriers often hop as small polarons."}}, "run_times": {"this_property": ["r²SCAN+rVV10 single point with band energies, 5 runs (63 atoms, 84 k-points, spin-polarised): from 84 s (bands at 1 k-point) to 7.7 min (bands at 320 k-points) on 16 vCPUs (AMD EPYC), summing to 20 min.", "BoltzTraP2, band interpolation and Boltzmann transport (63 atoms, 10 bands, 108 irreducible k-points): 3 s on 4 vCPUs (Intel Xeon).", "Together these used 5.4 vCPU-hours."]}}